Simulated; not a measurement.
{"formula": "AuIn2", "space_group": "Fm-3m", "property": "formation and cohesive energy", "units": {"formation energy": "eV per atom", "cohesive energy": "eV per atom"}, "notes": ["The measured volume is a single paper's, mostly at room temperature, and other papers' can differ from it by 1 or 2%.", "These energies are for 0 K, without zero-point motion, and without spin–orbit coupling unless their method names it.", "The starting structure is a measured one from the Crystallography Open Database, with 3 atoms in the primitive cell.", "A method without structure_from relaxed the crystal itself. Its time sums all of its runs on this crystal, with any search of magnetic orders. A method with structure_from starts from that ground state, whose runs its time leaves out, and so does one with relaxed_again_from, which then relaxes the crystal by its own method. Runs on elements and free atoms, which many crystals share, are mostly left out too. Machines differ, so like runs' times can differ severalfold. K-points are counted before symmetry."], "calculated": {"the local density approximation": [{"method": "LDA", "program": "our DFT code", "notes": ["Its PAW files were made for PBE, and in tests two programs' LDA formation energies typically differed by 0.01 eV per atom, and by 0.02 in oxides."], "values": {"formation energy": -0.272}, "volume_above_measured_percent": -1.7, "vCPU_hours": 0.019, "longest_run": "Our DFT code, LDA relaxation (3 atoms, 15×15×15 k-mesh, 4 steps): 7 s on 4 vCPUs (AMD EPYC)"}], "GGAs": [{"method": "AM05", "program": "VASP 6.6.1", "values": {"formation energy": -0.239}, "volume_above_measured_percent": 1.8}, {"method": "BLYP", "program": "our DFT code", "values": {"formation energy": -0.294}, "volume_above_measured_percent": 21.6, "vCPU_hours": 0.034, "longest_run": "Our DFT code, BLYP relaxation (3 atoms, 14×14×14 k-mesh, 4 steps): 16 s on 4 vCPUs (Intel Xeon)"}, {"method": "PBE", "program": "our DFT code", "values": {"formation energy": -0.244}, "volume_above_measured_percent": 8.9, "vCPU_hours": 0.026, "longest_run": "Our DFT code, PBE relaxation (3 atoms, 14×14×14 k-mesh, 4 steps): 10 s on 4 vCPUs (AMD EPYC)"}, {"method": "PBEsol", "program": "our DFT code", "values": {"formation energy": -0.251}, "volume_above_measured_percent": 1.7, "vCPU_hours": 0.024, "longest_run": "Our DFT code, PBEsol relaxation (3 atoms, 15×15×15 k-mesh, 4 steps): 10 s on 4 vCPUs (AMD EPYC)"}, {"method": "revPBE", "program": "our DFT code", "values": {"formation energy": -0.24}, "volume_above_measured_percent": 12.1, "vCPU_hours": 0.026, "longest_run": "Our DFT code, revPBE relaxation (3 atoms, 14×14×14 k-mesh, 4 steps): 8 s on 4 vCPUs (AMD EPYC)"}, {"method": "RPBE", "program": "our DFT code", "values": {"formation energy": -0.239}, "volume_above_measured_percent": 13.4, "vCPU_hours": 0.026, "longest_run": "Our DFT code, RPBE relaxation (3 atoms, 14×14×14 k-mesh, 4 steps): 10 s on 4 vCPUs (AMD EPYC)"}], "GGAs with dispersion forces": [{"method": "BEEF-vdW", "program": "VASP 6.6.1", "values": {"formation energy": -0.195}, "volume_above_measured_percent": 14.7}, {"method": "optB86b-vdW", "program": "VASP 6.6.1", "values": {"formation energy": -0.219}, "volume_above_measured_percent": 5.5}, {"method": "optB88-vdW", "program": "VASP 6.6.1", "values": {"formation energy": -0.233}, "volume_above_measured_percent": 9.1}, {"method": "PBE+D3", "program": "our DFT code", "values": {"formation energy": -0.205}, "volume_above_measured_percent": 3.9, "vCPU_hours": 0.021, "longest_run": "Our DFT code, PBE+D3 relaxation (3 atoms, 14×14×14 k-mesh, 4 steps): 7 s on 4 vCPUs (AMD EPYC)"}, {"method": "rev-vdW-DF2", "program": "VASP 6.6.1", "values": {"formation energy": -0.224}, "volume_above_measured_percent": 6.4}, {"method": "revPBE+D3", "program": "our DFT code", "values": {"formation energy": -0.161}, "volume_above_measured_percent": 2.3, "vCPU_hours": 0.023, "longest_run": "Our DFT code, revPBE+D3 relaxation (3 atoms, 14×14×14 k-mesh, 4 steps): 7 s on 4 vCPUs (AMD EPYC)"}, {"method": "rVV10", "program": "VASP 6.6.1", "values": {"formation energy": -0.218}, "volume_above_measured_percent": 12.8}, {"method": "vdW-DF-cx", "program": "VASP 6.6.1", "values": {"formation energy": -0.213}, "volume_above_measured_percent": 2.9}, {"method": "vdW-DF2", "program": "VASP 6.6.1", "values": {"formation energy": -0.251}, "volume_above_measured_percent": 30.2}, {"method": "vdW-DF3-opt2", "program": "VASP 6.6.1", "values": {"formation energy": -0.225}, "volume_above_measured_percent": 5.8}], "meta-GGAs": [{"method": "LAK", "program": "VASP 6.6.1", "values": {"formation energy": -0.283}, "volume_above_measured_percent": 11.5}, {"method": "MS2", "program": "VASP 6.6.1", "values": {"formation energy": -0.269}, "volume_above_measured_percent": 0.4}, {"method": "revTPSS", "program": "VASP 6.6.1", "notes": ["In our tests this functional took one or more elements, which it isn't run on, to energies that seem too low by over 0.1 eV per atom. A compound could do the same."], "values": {"formation energy": -0.179}, "volume_above_measured_percent": 0.9}, {"method": "r²SCAN", "program": "our DFT code", "values": {"formation energy": -0.312, "cohesive energy": 3.05}, "volume_above_measured_percent": 3.2, "vCPU_hours": 0.047, "longest_run": "Our DFT code, r²SCAN relaxation (3 atoms, 14×14×14 k-mesh, 4 steps): 11 s on 4 vCPUs (AMD EPYC)"}, {"method": "r²SCAN", "program": "VASP 6.6.1", "values": {"formation energy": -0.31, "cohesive energy": 3.04}, "volume_above_measured_percent": 3.2}, {"method": "r²SCAN+D3", "program": "our DFT code", "values": {"formation energy": -0.298}, "volume_above_measured_percent": 1.1, "vCPU_hours": 0.044, "longest_run": "Our DFT code, r²SCAN+D3 relaxation (3 atoms, 15×15×15 k-mesh, 6 steps): 17 s on 4 vCPUs (AMD EPYC)"}, {"method": "r²SCAN+D4", "program": "our DFT code", "values": {"formation energy": -0.302}, "volume_above_measured_percent": 1.9, "vCPU_hours": 0.037, "longest_run": "Our DFT code, r²SCAN+D4 relaxation (3 atoms, 14×14×14 k-mesh, 4 steps): 14 s on 4 vCPUs (AMD EPYC)"}, {"method": "r²SCAN+rVV10", "program": "our DFT code", "values": {"formation energy": -0.295, "cohesive energy": 3.33}, "volume_above_measured_percent": 1.1, "vCPU_hours": 0.052, "longest_run": "Our DFT code, r²SCAN+rVV10 relaxation (3 atoms, 15×15×15 k-mesh, 5 steps): 18 s on 4 vCPUs (AMD EPYC)"}, {"method": "SCAN", "program": "VASP 6.6.1", "values": {"formation energy": -0.399}, "volume_above_measured_percent": -0.7}, {"method": "r²SCAN+rVV10, corrected for spin–orbit coupling", "program": "our DFT code", "structure_from": "r²SCAN+rVV10", "spin_orbit_shift_from": {"formation energy": "r²SCAN+rVV10+SOC in our DFT code"}, "values": {"formation energy": -0.314}, "vCPU_hours": 0.036, "longest_run": "Our DFT code, r²SCAN+rVV10+SOC single point with density of states (3 atoms, 2,000 k-points): 8 s on 16 vCPUs (AMD EPYC)"}, {"method": "r²SCAN, corrected for spin–orbit coupling", "program": "our DFT code", "structure_from": "r²SCAN", "spin_orbit_shift_from": {"formation energy": "r²SCAN+SOC in our DFT code"}, "values": {"formation energy": -0.33}, "vCPU_hours": 0.027, "longest_run": "Our DFT code, r²SCAN+SOC single point with density of states (3 atoms, 2,000 k-points): 6 s on 16 vCPUs (AMD EPYC)"}], "hybrid functionals": [{"method": "B3LYP", "program": "our DFT code", "values": {"formation energy": -0.303}, "volume_above_measured_percent": 14.4, "vCPU_hours": 0.84, "longest_run": "Our DFT code, B3LYP relaxation (3 atoms, 7×7×7 k-mesh, 5 steps): 3.0 min on 16 vCPUs (AMD EPYC)"}, {"method": "HSE06", "program": "our DFT code", "values": {"formation energy": -0.271}, "volume_above_measured_percent": 3.8, "vCPU_hours": 0.36, "longest_run": "Our DFT code, HSE06 relaxation (3 atoms, 7×7×7 k-mesh, 4 steps): 71 s on 16 vCPUs (Intel Xeon)"}, {"method": "HSE06+D3", "program": "our DFT code", "values": {"formation energy": -0.242}, "volume_above_measured_percent": -2.3, "vCPU_hours": 0.36, "longest_run": "Our DFT code, HSE06+D3 relaxation (3 atoms, 7×7×7 k-mesh, 5 steps): 68 s on 16 vCPUs (Intel Xeon)"}, {"method": "HSEsol", "program": "our DFT code", "values": {"formation energy": -0.287}, "volume_above_measured_percent": -0.1, "vCPU_hours": 0.23, "longest_run": "Our DFT code, HSEsol relaxation (3 atoms, 7×7×7 k-mesh, 4 steps): 41 s on 16 vCPUs (AMD EPYC)"}, {"method": "PBE0", "program": "our DFT code", "values": {"formation energy": -0.274}, "volume_above_measured_percent": 3.2, "vCPU_hours": 0.2, "longest_run": "Our DFT code, PBE0 relaxation (3 atoms, 7×7×7 k-mesh, 2 steps): 36 s on 16 vCPUs (AMD EPYC)"}, {"method": "r²SCAN0", "program": "our DFT code", "values": {"formation energy": -0.342}, "volume_above_measured_percent": 0.4, "vCPU_hours": 0.26, "longest_run": "Our DFT code, r²SCAN0 relaxation (3 atoms, 7×7×7 k-mesh, 5 steps): 49 s on 16 vCPUs (AMD EPYC)"}, {"method": "r²SCANh", "program": "our DFT code", "values": {"formation energy": -0.323}, "volume_above_measured_percent": 2.0, "vCPU_hours": 0.27, "longest_run": "Our DFT code, r²SCANh relaxation (3 atoms, 7×7×7 k-mesh, 4 steps): 50 s on 16 vCPUs (Intel Xeon)"}, {"method": "HSE06, corrected for spin–orbit coupling", "program": "our DFT code", "structure_from": "HSE06", "spin_orbit_shift_from": {"formation energy": "r²SCAN+SOC in our DFT code"}, "values": {"formation energy": -0.289}, "vCPU_hours": 0.031, "longest_run": "Our DFT code, r²SCAN+SOC single point with density of states (3 atoms, 2,000 k-points): 7 s on 16 vCPUs (AMD EPYC)"}]}, "without_a_value": [{"methods": ["OFR2 in VASP"], "why": "Our set-up doesn't run it."}], "notes_on_the_results": {"notes_on_several_methods": [{"methods": ["PBE+D3", "revPBE+D3", "rVV10", "r²SCAN+D3", "r²SCAN+D4", "HSE06+D3"], "note": "Its formation energy is from fcc Au (space group Fm-3m) and fcc In (space group Fm-3m, not its usual form)."}]}}